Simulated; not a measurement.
{"formula": "BaSrMg2F8", "space_group": "I-4", "property": "relaxed structure and formation energy", "method": {"name": "r²SCAN", "program": "dft", "known_error": "On oxides and halides in our tests, it missed measured formation enthalpies by 0.07 eV per atom and volumes by 1% on average. Its competing phases and elements may have used any of our builds. Put on one zero, their energies agreed within 0.13 meV per atom in nine of ten, but about one magnetic run in fifty ended in another state."}, "notes": ["A learned potential took the relaxation's first steps, and DFT finished it. No distortion of lower symmetry was looked for, except any that an order of spins or orbitals brings, so the crystal may be unstable against one.", "The hull is built from a list of measured and predicted phases of these elements, in the same method. Most of those were relaxed by a learned potential and then loosely by DFT, which in a few left the potential's cell as it was.", "A label such as Mg1 counts that element's sites, in the structure's order.", "The formation energy is relative to bcc Ba, fcc Sr (ferromagnetic in r²SCAN, unlike the real metal; the moments lower that metal by about 8 meV per Sr atom), hcp Mg and F₂ molecules.", "Our list of phases has no other structure of this formula, so none was compared.", "The gap of a halide in r²SCAN is typically 25 to 35% too narrow, by our tests."], "structure": {"cell": {"a": 5.538, "c": 11.938}, "sites": [["Ba", "2a", 0, 0, 0], ["Sr", "2c", 0, 0.5, 0.25], ["Mg", "2b", 0, 0, 0.5], ["Mg", "2d", 0, 0.5, 0.75], ["F", "8g", 0.1442, 0.2478, 0.4137], ["F", "8g", 0.1668, 0.744, 0.8289]], "relaxed_in": "r²SCAN", "before_relaxation": {"source": "a calculated one from the Alexandria database", "space_group": "I-4", "cell": {"a": 5.612, "c": 12.127}, "sites": [["Ba", "2a", 0, 0, 0], ["Sr", "2c", 0, 0.5, 0.25], ["Mg", "2b", 0, 0, 0.5], ["Mg", "2d", 0, 0.5, 0.75], ["F", "8g", 0.1428, 0.2493, 0.4147], ["F", "8g", 0.165, 0.7464, 0.8277]]}}, "values": {"formation_energy_eV_per_atom": -3.945, "energy_above_hull_meV_per_atom": 88, "cohesive_energy_eV_per_atom": 5.14, "band_gap_eV": 7.54, "gap_is_direct": true, "least_direct_gap_eV": 7.54, "density_g_per_cm3": 3.86, "volume_Å3_per_atom": 15.26, "magnetic_order": "none", "dimensions_of_bonding": 3, "is_polar": false, "nearest_neighbours_Å": {"Mg–F": 1.89, "Sr–F": 2.51, "Ba–F": 2.63}, "neighbours": {"Ba": "8 F (4 at 2.63 and 4 at 2.65 Å) [BaF₈ triangular dodecahedron]", "Sr": "8 F (4 at 2.51 and 4 at 2.53 Å) [SrF₈ triangular dodecahedron]", "Mg1": "4 F at 1.89 Å [MgF₄ tetrahedron, angles 107 to 114°]", "Mg2": "4 F at 1.89 Å [MgF₄ tetrahedron, angles 104 to 120°]", "F1": "1 Mg at 1.89 Å, 1 Sr at 2.53 Å and 1 Ba at 2.63 Å", "F2": "1 Mg at 1.89 Å, 1 Sr at 2.51 Å and 1 Ba at 2.65 Å"}, "shortest_distances_of_other_pairs_Å": {"Ba–Mg": 3.92, "Sr–Mg": 3.92}, "lowest_mixture_of_other_formulas": [{"formula": "Ba2Mg3F10", "space_group": "C2/m", "share_of_atoms": 0.469, "formation_energy_eV_per_atom": -3.988, "structure_is_from": "the Materials Project"}, {"formula": "Ba2Mg7F18", "space_group": "P-1", "share_of_atoms": 0.281, "formation_energy_eV_per_atom": -3.922, "structure_is_by_analogy": true}, {"formula": "SrF2", "space_group": "Fm-3m", "share_of_atoms": 0.25, "formation_energy_eV_per_atom": -4.24, "structure_is_from": "the Materials Project"}], "energy_above_that_mixture_meV_per_atom": 88}, "notes_on_the_results": {"notes": ["Through its 8 F, Ba shares edges with 4 Sr, and corners with 8 Mg. Through its 8 F, Sr shares edges with 4 Ba, and corners with 8 Mg. Through its 4 F, each Mg shares corners with 4 Ba and 4 Sr.", "No moments survive from a start with parallel spins.", "The band gap is direct, at Γ. The valence bands are as high at a point near k = (0.12, 0.37, 1), to within 0.01 eV. Here k is in the reciprocal axes of the conventional cell."]}, "run_times": {"relaxation_and_ground_state": ["The learned potential PET-MAD, first guess at the structure, which DFT may not use (12 atoms): 17 s on 4 vCPUs (AMD EPYC).", "r²SCAN single point, 2 runs (12 atoms): 14 s (4×4×4 k-mesh, spin-polarised) and 18 s (200 k-points) on 4 vCPUs (AMD EPYC).", "r²SCAN relaxation (12 atoms, 4×4×4 k-mesh, 6 steps): 17 s on 4 vCPUs (AMD EPYC).", "r²SCAN single point with band energies, 2 runs (12 atoms, 4×4×4 k-mesh): 11 s (bands at 13 k-points) and 21 s (bands at 49 k-points) on 4 vCPUs (AMD EPYC).", "Together these used 6.5 vCPU-minutes."]}}